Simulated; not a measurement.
{"formula": "Ca8N4S", "space_group": "F-43m", "property": "dielectric response", "method": {"name": "r²SCAN perturbation theory, at 0 K", "program": "dft", "known_error": "In our tests against measurements, in r²SCAN, electronic permittivities of main-group and closed-shell compounds were typically 4% too high (65 crystals), and static ones under 20 were 4% off (85, mostly measured at room temperature)."}, "notes": ["In our tests on crystals that have gaps under 1.5 eV and no Pb or Bi, the electronic permittivity was up to 40% off.", "The indices and the reflectance, at normal incidence, hold well below the gap and above the vibrations, and the polarisability is by Clausius and Mossotti's relation.", "Tensors have x along a and y in the plane of a and b, and a Born tensor is that of the atom at its site's listed position, with a row for each direction of the field. An element's sites are numbered in the structure's order.", "The listed frequencies are harmonic, at Γ and transverse, with each degenerate set given once. Stability away from Γ wasn't calculated.", "The static permittivity is for a cell that keeps its shape, so it leaves out any part from a piezoelectric strain."], "caution": "Some of these results are doubtful; see the notes after them.", "values": {"static_permittivity": 15.2, "electronic_permittivity": 7.59, "ionic_permittivity": 7.56, "refractive_index": 2.75, "principal_refractive_indices": [2.755, 2.755, 2.755], "birefringence": 0.0, "reflectance_below_the_gap": 0.218, "electronic_polarisability_Å3_per_formula_unit": 47.9, "static_permittivity_tensor": [[15.2, 0, 0], [0, 15.2, 0], [0, 0, 15.2]], "electronic_permittivity_tensor": [[7.59, 0, 0], [0, 7.59, 0], [0, 0, 7.59]], "born_charges_e": [{"site": "Ca1", "mean": 2.44, "tensor": [[2.44, -0.25, -0.25], [-0.25, 2.44, -0.25], [-0.25, -0.25, 2.44]]}, {"site": "Ca2", "mean": 1.56, "tensor": [[1.56, 0.26, 0.26], [0.26, 1.56, 0.26], [0.26, 0.26, 1.56]]}, {"site": "N", "mean": -3.22, "tensor": [[-3.22, 0.05, 0.05], [0.05, -3.22, 0.05], [0.05, 0.05, -3.22]]}, {"site": "S", "mean": -3.13}], "infrared_active_frequencies_cm-1": [126, 182, 265, 320, 326, 419], "permittivity_that_each_adds": [1.51, 0.04, 0.31, 0.4, 4.69, 0.62], "other_optical_frequencies_cm-1": [137, 143, 166, 233, 273, 292, 336, 358, 489], "highest_polar_longitudinal_frequency_cm-1": 468}, "structure": {"cell": {"a": 10.53}, "sites": [["Ca", "16e", 0.1445, 0.1445, 0.1445], ["Ca", "16e", 0.6082, 0.6082, 0.6082], ["N", "16e", 0.376, 0.376, 0.376], ["S", "4a", 0, 0, 0]], "relaxed_in": "r²SCAN", "starting_structure": "a calculated one from the Alexandria database"}, "ground_state": {"method": "r²SCAN", "program": "dft", "energy_above_hull_meV_per_atom": 55, "magnetic_order": "none"}, "notes_on_the_results": {"notes": ["The k-mesh may be coarse for the vibrations. It wasn't refined further, since a small error in their forces would change the static permittivity by under 4%.", "The least direct gap is only 1.01 eV in r²SCAN, whose gaps are usually too narrow, so the electronic permittivity and the figures that grow with it may be too large. In our tests r²SCAN's ε∞ was 7% above measurement in GaAs, but 29% in Cu₂O, whose band edge has d states.", "Of the 7.56 that the ions add to the mean permittivity, 4.69 comes from the vibration at 326 cm⁻¹ (kinetic energy 67% N and 24% Ca), 1.51 from that at 126 cm⁻¹ (52% Ca and 46% S) and 0.62 from that at 419 cm⁻¹ (94% N). The polar vibrations' mean frequency, weighted by what each adds and taken over inverse squares, is 223 cm⁻¹.", "The lowest optical vibration's kinetic energy is 52% Ca and 46% S, and the highest one's 100% N.", "The remaining notes are on the crystal's structure and ground state.", "At its size, the gap in r²SCAN is typically 20 to 40% too narrow, by our tests, and can be under half the real one."]}, "run_times": {"this_property": ["r²SCAN DFPT Γ-point phonons, permittivity and Born charges with their ground state (13 atoms, 5×5×5 k-mesh, further k-points of its own for the field's response): 31 s on 16 vCPUs (AMD EPYC)."]}}